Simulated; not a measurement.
{"formula": "Ti8In", "space_group": "I4/mmm", "property": "magnetic ordering temperature, exchange couplings and magnons", "method": {"name": "r²SCAN linear response, with a classical Monte Carlo", "program": "The DFT code and UppASD 6.0.2"}, "notes": ["The spins are turned slightly, with all the electrons free to relax, and the energy is mapped on E = −Σ J e·e over pairs of unit vectors, so a positive J favours parallel spins.", "The response is on a k-mesh of 648 points, with 102 empty bands and a smearing of 0.1 eV.", "The model leaves out anisotropy, which can hold a collinear order against a small gain.", "The Curie–Weiss temperature is much rougher than an ordering temperature, and can have the wrong sign where couplings compete.", "A coupling's neighbours are the number of such pairs that an atom of its first site has, on average.", "An element's sites are numbered as they come in the structure."], "caution": "Some of these results are doubtful; see the notes after them.", "values": {"neel_temperature_K": null, "mean_field_temperature_K": null, "curie_weiss_temperature_K": -69, "model_keeps_the_order": false, "magnon_bandwidth_meV": null, "mean_spins_with_what_they_induce_μB": {"Ti1": 0.39}, "chief_couplings": [{"pair": "Ti1–Ti1", "distance_Å": 2.82, "neighbours": 2, "spins": "opposed", "J_meV": -10.8}, {"pair": "Ti1–Ti1", "distance_Å": 3.06, "neighbours": 1, "spins": "parallel", "J_meV": 0.6}, {"pair": "Ti1–Ti1", "distance_Å": 3.06, "neighbours": 1, "spins": "opposed", "J_meV": 0.0}, {"pair": "Ti1–Ti1", "distance_Å": 4.01, "neighbours": 2, "spins": "parallel", "J_meV": -3.2}, {"pair": "Ti1–Ti1", "distance_Å": 5.04, "neighbours": 4, "spins": "half opposed", "J_meV": 1.2}, {"pair": "Ti1–Ti1", "distance_Å": 5.09, "neighbours": 8, "spins": "half opposed", "J_meV": 1.2}, {"pair": "Ti1–Ti1", "distance_Å": 5.87, "neighbours": 2, "spins": "half opposed", "J_meV": 2.3}, {"pair": "Ti1–Ti1", "distance_Å": 5.9, "neighbours": 2, "spins": "opposed", "J_meV": -1.4}, {"pair": "Ti1–Ti1", "distance_Å": 8.3, "neighbours": 1, "spins": "opposed", "J_meV": -1.2}]}, "structure": {"cell": {"a": 8.929, "c": 4.011}, "sites": [["Ti", "8h", 0.3287, 0.3287, 0], ["Ti", "8i", 0.339, 0, 0], ["In", "2a", 0, 0, 0]], "relaxed_in": "r²SCAN", "starting_structure": "a calculated one from the Alexandria database"}, "ground_state": {"method": "r²SCAN", "program": "dft", "energy_above_hull_meV_per_atom": 34, "magnetic_order": "antiferromagnetic", "kind_of_order_is_decided_in_this_method": false}, "notes_on_the_results": {"notes": ["With all its spins parallel, the crystal lies 1.8 meV per spin above this order in r²SCAN, which is far less than in the model. So its spins don't follow the model, and none of these values can be relied on.", "In this calculation it is a metal.", "All of one atom's couplings add up to: Ti1 +19.0 meV. In such a sum each counts as positive where it favours this order. The model fades them out between 7 and 14 Å, and each sum is of the faded ones, though the chief couplings are given whole. Pairs that the crystal's symmetry relates have different couplings in this order, which no Heisenberg model on a rigid lattice would give. The couplings are therefore averaged, and then add up to: Ti1 +17.4 meV. In the model, parallel spins lie 18 meV per spin above this order, with the structure held.", "Cooled in UppASD, the model ends in a spiral or canted state, 3.4 meV per spin below this order. That gain is 27.9% of the cooled state's energy. In that state the Ti1–Ti1 pairs at 5.09 Å that are opposed in this order have a mean cosine of 0.00, and the Ti1–Ti1 pairs at 5.09 Å that are parallel in this order have a mean cosine of 0.00. That is for the averaged couplings. With those that were calculated, a small turn lowers this order's energy markedly, so a canted state or another order may lie lower.", "In a classical Monte Carlo (UppASD) the cooled state orders at 52 K, against 93 K in mean field. Since that state isn't the collinear order that was calculated, neither of its temperatures is given as a value. Couplings from small turns may not hold so far from the calculated order, so they suggest only that turning some spins would lower it. Moments this small change their size as they turn, which the model leaves out, so the temperatures may be wrong by a factor of two or more.", "The remaining notes are on the crystal's structure and ground state.", "The magnetic order is undecided, since the lowest states are too close to rank with confidence. DFT often gives a metal weak moments that the real one lacks, so this one's may not be real."]}, "run_times": {"this_property": ["r²SCAN single point (9 atoms, 81 k-points, spin-polarised, light settings): 18 s on 4 vCPUs (AMD EPYC).", "r²SCAN single point with exchange couplings (9 atoms, 648 k-points, spin-polarised): 41 min on 16 vCPUs (AMD EPYC).", "UppASD, classical Heisenberg Monte Carlo temperature scan with the model's ground state (4 spins and 560 couplings per cell, supercells of some thousands of spins): 38 s on 16 vCPUs (AMD EPYC).", "Together these used 11 vCPU-hours."]}}